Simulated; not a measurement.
{"formula": "Ca2Ag3AuGa4", "space_group": "P-4m2", "property": "electric field gradients and quadrupole couplings", "method": {"name": "r²SCAN", "program": "dft", "known_error": "These runs use's own PAW data, which differ from the ground state's."}, "notes": ["The gradients are for atoms at rest. Vzz is the tensor's principal value of largest size. A coupling is the size of eQVzz/h, for the isotope's tabulated quadrupole moment Q (Stone, IAEA, INDC(NDS)-0833, 2021). A site's number counts its element's sites in the structure's order.", "Spin–orbit coupling is left out, which can move the gradients at and beside Au. In our tests it moved some heavy elements' by next to nothing, and Bi's in Bi₂Se₃ by over half."], "caution": "Some of these results are doubtful; see the notes after them.", "values": {"sites": {"Ca": {"Vzz_1e21_V_per_m2": 0.75, "asymmetry": 0.04, "isotope": "43Ca", "quadrupole_coupling_size_MHz": 0.737, "highest_NQR_line_MHz": 0.158}, "Ag1": {"Vzz_1e21_V_per_m2": 2.19, "asymmetry": 0.0}, "Ag2": {"Vzz_1e21_V_per_m2": -1.67, "asymmetry": 0.1}, "Au": {"Vzz_1e21_V_per_m2": 1.95, "asymmetry": 0.0, "Vzz_axis": "along c", "isotope": "197Au", "quadrupole_coupling_size_MHz": 25.8, "highest_NQR_line_MHz": 12.9}, "Ga1": {"Vzz_1e21_V_per_m2": -4.39, "asymmetry": 0.0, "isotope": "69Ga", "quadrupole_coupling_size_MHz": 18.2, "highest_NQR_line_MHz": 9.08}, "Ga2": {"Vzz_1e21_V_per_m2": -4.23, "asymmetry": 0.0, "isotope": "69Ga", "quadrupole_coupling_size_MHz": 17.5, "highest_NQR_line_MHz": 8.75}, "Ga3": {"Vzz_1e21_V_per_m2": 1.25, "asymmetry": 0.65, "isotope": "69Ga", "quadrupole_coupling_size_MHz": 5.18, "highest_NQR_line_MHz": 2.77}}}, "structure": {"cell": {"a": 4.309, "c": 11.016}, "sites": [["Ca", "2g", 0, 0.5, 0.2485], ["Ag", "1a", 0, 0, 0], ["Ag", "2g", 0, 0.5, 0.6384], ["Au", "1b", 0.5, 0.5, 0], ["Ga", "1c", 0.5, 0.5, 0.5], ["Ga", "1d", 0, 0, 0.5], ["Ga", "2g", 0, 0.5, 0.8681]], "relaxed_in": "r²SCAN", "starting_structure": "a calculated one from the Alexandria database"}, "ground_state": {"method": "r²SCAN", "program": "dft", "energy_above_hull_meV_per_atom": 85, "magnetic_order": "none"}, "notes_on_the_results": {"notes": ["At Au, a coarser mesh of k-points changes the gradient by 7%.", "By Löwdin's projections in the DFT code, Au's d orbitals hold 9.60 electrons, and dxy + dx²−y² − (dxz + dyz)/2 − dz² is 0.00, with z along the axis of Vzz. These counts move charge from anions to cations, so they compare only between sites with like neighbours, and to about 0.03 electron. A positive imbalance makes Vzz more positive, but uneven p orbitals, which aren't counted, often outweigh it.", "The gradient at Au is less sure than the known error says. Those of linear gold(I) were 11 to 38% too small, and those of square-planar gold(III) up to 1.9 mm/s off, most of all where the measured one is near zero.", "At Ca, Ag1, Ag2, Ga1, Ga2 and Ga3, a coarser mesh of k-points may change the gradient by up to a quarter, or by 0.04 × 10²¹ V/m² where it is small."]}, "run_times": {"this_property": ["r²SCAN single point with electric field gradients (10 atoms, 1,960 k-points): 79 s on 4 vCPUs (Intel Xeon).", "r²SCAN single point with electric field gradients on a coarser k-mesh as a check (10 atoms, 968 k-points): 42 s on 4 vCPUs (Intel Xeon).", "r²SCAN single point (10 atoms, 432 k-points): 58 s on 4 vCPUs (Intel Xeon).", "Together these used 12 vCPU-minutes."]}}